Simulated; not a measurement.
{"formula": "Cs2V5O13", "space_group": "I4mm", "property": "magnetic ordering temperature, exchange couplings and magnons", "method": {"name": "r²SCAN+U (U = 1 eV on V) fit to collinear orders' energies, with a classical Monte Carlo", "program": "The DFT code and UppASD 6.0.2", "known_error": "On oxides and fluorides with a U it was mostly too low, and came within a quarter of the measured ordering temperature for 7 of 9 in our first test but only 1 of 11 in a second, where it gave 0.1 to 2 times the measured one, and it was far too high for a ferromagnetic iodide."}, "notes": ["The couplings are from the energies of collinear orders, with the relaxed crystal held. 6 runs were made, in cells of up to 40 atoms. The k-meshes have 15 to 18 points.", "The Curie–Weiss temperature is much rougher than an ordering temperature, and can have the wrong sign where couplings compete.", "A coupling's neighbours are the number of such pairs that an atom of its first site has, on average.", "With the same couplings, quantum spins S would have mean-field and Curie–Weiss temperatures (S + 1)/S times as large as these classical ones.", "With a U the couplings and magnons may still be too strong. Classical spins order too low, which can hide that in the temperature.", "An element's sites are numbered as they come in the structure.", "The remaining notes are on the crystal's structure and ground state.", "r²SCAN+U can choose the wrong magnetic order, or give one to a crystal that really has none.", "A U can give moments to a compound with one d electron that really has none, as it does the metal SrVO₃, and VO₂, whose ions really pair."], "caution": "Some of these results are doubtful; see the notes after them.", "values": {"neel_temperature_K": 8.9, "mean_field_temperature_K": 21, "curie_weiss_temperature_K": -21, "model_keeps_the_order": true, "magnon_bandwidth_meV": 11, "fastest_magnon_speed_km_per_s": 9.0, "mean_spins_with_what_they_induce_μB": {"V1": 1.0}, "chief_couplings": [{"pair": "V1–V1", "distance_Å": 7.81, "neighbours": 4, "spins": "opposed", "J_meV": -1.35}]}, "structure": {"cell": {"a": 7.812, "c": 11.732}, "sites": [["Cs", "4b", 0, 0.5, 0], ["V", "2a", 0, 0, 0.1046], ["V", "8c", 0.2228, 0.2228, 0.7512], ["O", "2a", 0, 0, 0.9687], ["O", "8c", 0.17, 0.17, 0.1477], ["O", "8c", 0.2147, 0.2147, 0.3745], ["O", "8d", 0.2666, 0, 0.7333]], "relaxed_in": "r²SCAN+U (U = 1 eV on V)", "starting_structure": "a calculated one from the Materials Project"}, "ground_state": {"method": "r²SCAN+U", "program": "dft", "energy_above_hull_meV_per_atom": 0, "magnetic_order": "antiferromagnetic"}, "notes_on_the_results": {"notes": ["They are fitted to E = −Σ J e·e over pairs of unit vectors, so a positive J favours parallel spins. There are 2 couplings, out to 8.1 Å, which take in those of longer bonds. Of the couplings, 1 is too small to tell from none, and taken as none. The fit misses the energies by 0.03 meV per spin, where those energies span 5.4 meV per spin.", "All of one atom's couplings add up to: V1 +5.40 meV. In such a sum each counts as positive where it favours this order. In the model, parallel spins lie 5.4 meV per spin above this order, with the structure held.", "In the model this order is stable against every small turn, so no spiral, canting or other order lies lower.", "In one direction its order has next to no stiffness, since its layers or chains are hardly coupled or since couplings cancel, and a lone layer or chain of such spins never quite orders. So the Monte Carlo's figure is only an estimate: the temperature at which the order spreads across the finite sample that was simulated, or across one of its layers. Whether and where the real crystal orders would depend on its anisotropy and on quantum fluctuations, which are left out.", "The magnons are from linear spin-wave theory without anisotropy. The long waves' speed in the slowest direction couldn't be settled."]}, "run_times": {"this_property": ["r²SCAN+U single point, 6 runs (40 atoms, spin-polarised): from 24 s to 36 s (both of those: 16 k-points) on 16 vCPUs (AMD EPYC), summing to 2.8 min.", "UppASD, classical Heisenberg Monte Carlo temperature scan with the model's ground state and spin waves (2 spins and 4 couplings per cell, supercells of some thousands of spins): 18 s on 16 vCPUs (Intel Xeon).", "Together these used 50 vCPU-minutes."]}}